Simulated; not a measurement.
{"formula": "Ru2HfIn", "space_group": "Fm-3m", "property": "optical response and colour of a metal", "method": {"name": "r²SCAN", "program": "dft", "known_error": "In our tests on 21 metals, its reflectance near 633 nm missed the measured one by 4 percentage points in the median, but by 19 to 28 in copper, TiN and AuAl₂, and in an earlier test by 38 in VN."}, "notes": ["The spectrum is that of independent particles, without local fields or spin–orbit coupling. The free electrons' damping isn't calculated, but taken as 0.1 eV. The transitions between bands are smeared by 0.1 eV, and their lifetimes, which would smooth peaks and dips, are left out.", "A reflectance is a flat surface's at normal incidence, and the colour is that of its mirror reflection in daylight. They and ε are means over polarisations. The film is free-standing and has that mean ε, and the sunlight is AM1.5G. The sphere is far smaller than the wavelength, and a value for a range is a mean over photon energy. The dip is the lowest clear local minimum from 390 to 750 nm, and its place is only rough.", "The lowest plasmon is taken as the first energy at which ε₁ rises through zero with an ε₂ under 2, or under 5 if that zero is sharp. The strongest peak of energy loss can lie far higher. Over 8 eV ε₁ often grazes zero, so the plasmon can be many eV wide, and another zero could have counted. Its energy hasn't been tested against measurement."], "structure": {"cell": {"a": 6.423}, "sites": [["Ru", "8c", 0.25, 0.25, 0.25], ["Hf", "4a", 0, 0, 0], ["In", "4b", 0.5, 0.5, 0.5]], "relaxed_in": "r²SCAN", "starting_structure": "a calculated one from the Alexandria database"}, "values": {"unscreened_plasma_energy_of_free_electrons_eV": 4.16, "lowest_plasmon_eV": 13.96, "interband_onset_eV": null, "reflectance_percent": {"450 nm": 41, "550 nm": 52, "633 nm": 53, "650 nm": 53}, "permittivity_at_633_nm": {"ε1": 8.3, "ε2": 25}, "dip_in_reflectance": {"wavelength_nm": 490, "reflectance_percent": 34}, "interband_ε2": {"0.5 eV": 57, "0.75 eV": 11, "1 eV": 21, "1.25 eV": 11, "1.5 eV": 13, "2 eV": 25, "3 eV": 17, "5 eV": 16}, "colour_CIELAB": {"L*": 75, "a*": 6, "b*": 10, "C*": 11}, "sunlight_absorbed_by_an_opaque_piece_percent": 49, "daylight_through_a_10_nm_film_percent": 27, "absorption_of_a_small_sphere_in_water_um2_per_um3": {"400 to 700 nm": 11, "700 to 1350 nm": 6.4}, "mean_interband_ε2_from_800_to_2500_nm": 19}, "ground_state": {"method": "r²SCAN", "program": "dft", "energy_above_hull_meV_per_atom": 42, "magnetic_order": "none"}, "notes_on_the_results": {"notes": ["The mean ε₁ first rises through zero at 1.23 eV, but with an ε₂ of 12 that is too damped to count as a plasmon. The lowest zero that is sharp, or has little loss, is the plasmon at 13.96 eV.", "Up to 8 eV, the mean ε₂ of the transitions between bands has local peaks of 25 at 2.0 eV, 26 at 3.4 eV and 18 at 4.8 eV. It is already over 1 at 0.3 eV, the lowest energy that is looked at, so no onset is given. A clear window, in which it stays under 1 just above the plasmon, is looked for only where the plasmon lies under 5 eV.", "Between 0.5 and 5 eV, a small sphere of it in water absorbs with its most prominent peak at 2.37 eV, where its cross-section for each volume is 20 μm² per μm³ and ε is 0.95 + 11i. By 5 eV that cross-section has risen further, to 32. The sphere's plasmon needs ε₁ near −3.5 and a small ε₂."]}, "run_times": {"this_property": ["r²SCAN single point with independent-particle optics (4 atoms, 1,024 k-points, 72 bands, k·p interpolation between the k-points): 21 s on 4 vCPUs (AMD EPYC)."]}}